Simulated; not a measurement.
{"formula": "Cu2CdSnTe4", "space_group": "I-42m", "property": "vacancy", "of": {"defect": "Sn vacancy", "ends_as": "Cu on Sn's site, 4.4 Å from a vacancy of Cu", "charge": 0}, "method": {"name": "r²SCAN+rVV10 supercell, relaxed in a fixed cell", "program": "dft", "known_error": "In 25 pure metals the vacancy's energy was 0.3 eV from the measured one on average and up to 1.1 eV off, and five vacancies other than O's in compounds with a gap were 0.2 to 1.1 eV too low; no alloy or metallic compound was checked, and of magnetic compounds only two oxides, whose O vacancies were 0.3 and 0.9 eV too high."}, "notes": ["It is in a supercell of 64 atoms that repeats every 12.4 Å.", "In the compound the chemical potential of Sn is at most its element's, and wherever it is lower, the vacancy costs less by as much.", "This functional tends to spread holes that may really be localised, with a distortion and a deep level, and no starting structure was made to localise a single one.", "Only the neutral defect was calculated, though in a crystal with a gap a charged one may cost less.", "The values leave out spin–orbit coupling.", "The remaining notes are on the crystal's structure and ground state.", "r²SCAN+rVV10 puts Cu's and Ag's filled d levels too high, so such a compound's gap is typically 0.6 to 1.1 eV too narrow, and can close.", "With spin–orbit coupling a gap in r²SCAN+rVV10 is usually too narrow, so it needn't be nearer the real one than the gap without."], "caution": "Some of these results are doubtful; see the notes after them.", "values": {"formation_energy_with_its_atom_put_in_its_element_eV": 1.38, "the_same_with_no_atom_moved_eV": 2.75, "element_as": "grey Sn (space group Fd-3m)", "change_of_net_moment_muB": 0.0}, "structure": {"cell": {"a": 6.218, "c": 12.299}, "sites": [["Cu", "4d", 0, 0.5, 0.25], ["Cd", "2a", 0, 0, 0], ["Sn", "2b", 0, 0, 0.5], ["Te", "8i", 0.2479, 0.2479, 0.358]], "relaxed_in": "r²SCAN+rVV10", "starting_structure": "a calculated one from the Materials Project"}, "ground_state": {"method": "r²SCAN+rVV10", "program": "dft", "energy_above_hull_meV_per_atom": 12, "magnetic_order": "none"}, "notes_on_the_results": {"notes": ["Relaxing moves the nearest atoms: 4 Te by 0.23 Å inwards on average. One Cu atom moves into the empty site and leaves its own, so the defect is an antisite, 4.4 Å from a vacancy of Cu. The distances that shorten by 0.4 Å or more, to under 3.6 Å, are 1 Cu–Te from 6.87 to 2.56 Å, 1 Cu–Te from 5.08 to 2.57 Å and 1 Cu–Te from 5.30 to 2.57 Å.", "The crystal's gap in r²SCAN+rVV10 is 0.19 eV, and the vacancy leaves 4.0 holes in the valence band or near it. Electrons or holes crowd the band of so small a cell, and an estimate of that, 0.30 eV, has been taken off the energy. Even so, the vacancy's energy can lie 0.5 eV from a lone one's.", "The final run's finer k-points raised the vacancy's energy by 0.09 eV, which is included. A learned potential (PET-OMat) gave DFT its first guess, and found no other low minimum by pushing the atoms around this vacancy. Four further starting structures for DFT had a new bond or two between the vacancy's anions. Those gave no clearly lower form. The potential also relaxed nearby atoms of other elements into the empty site. Only its lowest result was a further starting structure for DFT, with one Cu moved in from 4.4 Å away. That led to the lowest form. No run began with a new bond between the anions around the site that the Cu left, which might lower the form with the moved Cu. A form with the site still empty could persist behind a barrier, which wasn't calculated. Such a search can miss a still lower form. Also relaxed: the same site from its first guess, 0.70 eV higher (its largest move is Te's 0.32 Å); the same site from a starting structure with bonded anions, 1.27 eV higher (its largest move is Te's 0.88 Å and its shortest new contact is Te–Te at 2.92 Å); the same site from a starting structure with bonded anions, 1.83 eV higher (its largest move is Te's 0.88 Å and its shortest new contact is Te–Te at 2.90 Å). Part of that comparison is only on the relaxation's coarser k-points."]}, "run_times": {"this_property": ["The learned potential PET-OMat, relaxations of a supercell with a vacancy (63 atoms, 1 defect position): 23 s on 16 vCPUs (Intel Xeon).", "r²SCAN+rVV10 relaxation in a fixed cell, 8 runs (9 k-points): from 55 s (63 atoms, 5 steps) to 3.5 min (64 atoms, 5 steps) on 16 vCPUs, summing to 15 min.", "r²SCAN+rVV10 single point, 19 runs (63 atoms): from 40 s (9 k-points) to 6.2 min (9 k-points, spin-polarised) on 16 vCPUs, summing to 47 min.", "r²SCAN+rVV10 single point (8 atoms, 72 k-points): 10 s on 4 vCPUs (AMD EPYC).", "Together these used 17 vCPU-hours.", "Its runs, timed or not, include those on the perfect crystal, but not any shared ones behind its element's energy.", "Besides those, the learned potential PET-OMat, relaxations with an atom of another element moved into the empty site: 6 min on 16 vCPUs (AMD EPYC), for 64 vacancies at once."]}}